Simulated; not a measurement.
{"formula": "HgBe2In2I6", "space_group": "P-1", "property": "Bader charges", "method": {"name": "r²SCAN+rVV10, with Bader's analysis of the density", "program": "our DFT code", "known_error": "In our tests on over 100 crystals, our DFT code's and VASP's mean charges of an element differed by 0.01 e in the median, and by about 0.3 e at most, in perchlorates, where our DFT code's match a calculation with all the electrons."}, "notes": ["Sites are numbered by element in the order of the structure's list, and are given only where an element's atoms differ by 0.05 e or more.", "A Bader charge is not an oxidation state: in a salt it's usually smaller, and in an alloy it also counts how the atoms share the space.", "Our own script averages the atoms' charges, and gives any maximum of the density on a bond between two like atoms of a non-metal or metalloid to those atoms.", "The values leave out spin–orbit coupling.", "The remaining notes are on the crystal's structure and ground state.", "The gap of a halide in r²SCAN+rVV10 is typically 25 to 35% too narrow, by our tests."], "caution": "The crystal's structure or ground state is in some doubt; see the notes after the results.", "structure": {"cell": {"a": 6.938, "b": 8.787, "c": 7.63, "alpha": 58.39, "beta": 79.61, "gamma": 77.63}, "sites": [["Hg", "1a", 0, 0, 0], ["Be", "2i", 0.4341, 0.796, 0.6168], ["In", "2i", 0.1976, 0.3461, -0.2006], ["I", "2i", 0.0983, 0.7509, 0.701], ["I", "2i", 0.3496, 0.4834, 0.2919], ["I", "2i", 0.5198, -0.0295, 0.7544]], "relaxed_in": "r²SCAN+rVV10", "starting_structure": "a calculated one from the Alexandria database"}, "values": {"mean_charges_e": {"Hg": -0.06, "Be": 1.62, "In": 0.67, "I": -0.75}, "charges_of_unlike_sites_e": {"I1": -0.72, "I2": -0.74, "I3": -0.79}, "mean_basin_volumes_Å3": {"Hg": 39.1, "Be": 2.7, "In": 30.1, "I": 46.8}}, "ground_state": {"method": "r²SCAN+rVV10", "program": "our DFT code", "energy_above_hull_meV_per_atom": 52, "magnetic_order": "none"}, "notes_on_the_results": {"notes": ["The remaining notes are on the crystal's structure and ground state.", "The crystal's relaxation moved far from the starting structure."]}, "run_times": {"this_property": ["Our DFT code, r²SCAN+rVV10 single point with Bader charges (11 atoms, 120 k-points): 24 s on 16 vCPUs (Intel Xeon)."]}}